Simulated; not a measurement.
{"formula": "AlSAt", "space_group": "Pca2_1", "property": "electric field gradients and quadrupole couplings", "method": {"name": "r²SCAN+rVV10", "program": "dft", "known_error": "In our tests on 74 crystals, 83 quadrupole couplings of various elements lay typically 10% from the measured ones, and within 25% four times in five, though small ones can be far off."}, "notes": ["The gradients are for atoms at rest. Vzz is the tensor's principal value of largest size. A coupling is the size of eQVzz/h, for the isotope's tabulated quadrupole moment Q (Stone, IAEA, INDC(NDS)-0833, 2021).", "Spin–orbit coupling is left out, which can move the gradients at and beside At. In our tests it moved some heavy elements' by next to nothing, and Bi's in Bi₂Se₃ by over half.", "We haven't compared a gradient at At with measurement, so the known error doesn't cover it.", "The remaining notes are on the crystal's structure and ground state.", "Nearly all the compounds of At from which the hull is built are copies of like elements' compounds, so a missing competing phase is likelier than usual.", "Spin–orbit coupling, left out unless a result names it, is strong in At. In our r²SCAN tests it raised four astatides' formation energies by 0.2 eV per At atom, lowered KAtF₄'s by as much, and narrowed the astatides' gaps by up to 0.9 eV.", "The gap in r²SCAN+rVV10 is typically 20 to 30% too narrow, by our tests.", "With spin–orbit coupling a gap in r²SCAN+rVV10 is usually too narrow, so it needn't be nearer the real one than the gap without."], "values": {"sites": {"Al": {"Vzz_1e21_V_per_m2": -1.42, "asymmetry": 0.12, "Vzz_axis": "at 53° to its shortest bond (to S)", "isotope": "27Al", "quadrupole_coupling_size_MHz": 5.04, "highest_NQR_line_MHz": 1.51}, "S": {"Vzz_1e21_V_per_m2": -8.54, "asymmetry": 0.11, "isotope": "33S", "quadrupole_coupling_size_MHz": 14.3, "highest_NQR_line_MHz": 7.18}, "At": {"Vzz_1e21_V_per_m2": 123, "asymmetry": 0.01}}}, "structure": {"cell": {"a": 6.563, "b": 9.633, "c": 6.06}, "sites": [["Al", "4a", 0.0888, 0.1084, 0], ["S", "4a", 0.083, 0.0831, 0.3766], ["At", "4a", 0.0246, 0.6485, 0.3786]], "relaxed_in": "r²SCAN+rVV10", "starting_structure": "a guess, made by putting other elements into another crystal's structure, with its cell estimated from like compounds, by learned potentials and a fit to DFT's volumes"}, "ground_state": {"method": "r²SCAN+rVV10", "program": "dft", "energy_above_hull_meV_per_atom": 0, "magnetic_order": "none"}, "notes_on_the_results": {"notes": ["Among the atoms of Al, Vzz lies along 4 different directions.", "By Löwdin's projections, Al's p orbital along the axis of Vzz holds 0.60 electrons, and the two across it 0.52 each on average. These counts move charge from anions to cations, so they compare only between sites with like neighbours, and to about 0.03 electron. In our tests an imbalance of under 0.2 electron followed the gradient poorly."]}, "run_times": {"this_property": ["r²SCAN+rVV10 single point with electric field gradients (12 atoms, 96 k-points): 41 s on 4 vCPUs (Intel Xeon).", "r²SCAN+rVV10 single point (12 atoms, 96 k-points): 49 s on 4 vCPUs (Intel Xeon).", "Together these used 6.0 vCPU-minutes."]}}